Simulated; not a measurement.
{"formula": "TiPtGe", "space_group": "F-43m", "property": "point defect", "of": {"defect": "C on Ge's site"}, "method": {"name": "r²SCAN supercell at one k-point, searched from several starting structures in PBEsol, corrected for its size, and set against HSE06's band edges", "program": "VASP 6.6.1, with our DFT code for the band edges and the permittivity, and pydefect 0.10.1 for the correction", "known_error": "This sort of defect wasn't checked systematically, but donors' levels deeper than 0.1 eV were 0.4 eV from measured ones on average, and anion vacancies' 0.6 eV; formation energies were 0.5 eV off for Schottky and Frenkel pairs, nearly all in halides, and a like calculation of neutral oxygen vacancies was 0.8 eV off."}, "notes": ["An electron that might trap itself beside it wasn't sought. Only the nearest neighbours are listed, so longer bonds may be left out.", "The remaining notes are on the crystal's structure and ground state.", "In an intermetallic compound, boride, carbide or silicide of a transition metal, the gap in r²SCAN can be too wide as well as too narrow.", "With spin–orbit coupling a gap in r²SCAN is usually too narrow, so it needn't be nearer the real one than the gap without."], "caution": "Some of these results are doubtful; see the notes after them.", "structure": {"cell": {"a": 5.948}, "sites": [["Ti", "4a", 0, 0, 0], ["Pt", "4c", 0.25, 0.25, 0.25], ["Ge", "4b", 0.5, 0.5, 0.5]], "relaxed_in": "r²SCAN", "starting_structure": "a calculated one from the Materials Project"}, "values": {"host_band_gap_eV": 1.63, "stable_charges": [0, -4], "further_charges_may_be_stable": true, "transition_levels": [{"charges": "0/-4", "above_valence_band_eV": 1.23, "below_conduction_band_eV": 0.4}], "formation_energy_with_fermi_level_at_valence_band_top_eV": {"+1": 4.49, "0": 4.44, "-2": 7.13, "-3": 8.14, "-4": 9.35}, "formation_energy_with_fermi_level_in_mid_gap_eV": 4.44, "growth_for_these_energies": {"favours_the_defect": "most", "chemical_potentials_from_elements_at_0_K_eV": {"C": 0.0, "Ge": -0.39}, "in_equilibrium_with": ["elemental C", "solid TiC from the Materials Project", "solid TiPt₃ from the Materials Project"]}, "capture_of_a_carrier": {"charge_before": -4, "captures": "hole", "zero_phonon_line_eV": 1.21, "relaxation_energy_eV": 0.09, "mean_phonon_energy_meV": 35, "huang_rhys_factor": 2.7, "classical_barrier_to_nonradiative_capture_eV": 3.29, "emission_peak_if_radiative_eV": 1.12, "emission_width_at_300_K_eV": 0.18}}, "ground_state": {"method": "r²SCAN", "program": "our DFT code", "energy_above_hull_meV_per_atom": 0, "magnetic_order": "none"}, "notes_on_the_results": {"notes": ["Charges from +2 to −4 were calculated, in a supercell of 48 atoms whose images lie 10.3 Å apart. There, at one mean-value k-point, away from Γ, VASP relaxed 25 defect structures with PBEsol, and then, with r²SCAN, the best at each charge that the defect held. A relaxation stops, often at its first step in the second functional, once it is predicted to gain under 4 meV more in the first or 8 meV in the second, and that gain is counted. One that runs out of steps may have up to 50 meV left. The size correction (after Kumagai and Oba) uses a static permittivity of 22.", "Aligned by the mean electrostatic potential, HSE06's valence-band top lies 0.20 eV below r²SCAN's, and its conduction-band bottom 0.33 eV above r²SCAN's, whose gap is 1.09 eV with the supercell's settings. These values leave out spin–orbit coupling, which narrows the ground state's gap by 0.13 eV. Unless it is said below, a deep level stays put while those edges move, so its depth changes by that edge's shift.", "The level (0/−4) takes more than one electron at once (negative U), and there the charge −1 lies 0.59 eV higher, −2 lies 0.23 eV higher and −3 lies 0.02 eV higher. No positive state was found to be stable in the gap (though the crossing (+1/0) lies only 0.05 eV inside the valence band).", "At a charge of 0, it has 4 Pt at 2.44 to 2.50 Å and 6 Ti at 2.91 to 2.96 Å, where Ge had 4 Pt at 2.58 Å and 6 Ti at 2.97 Å. At a charge of −4, it has 3 Ti at 1.99 to 2.57 Å and 1 Pt at 2.15 Å, where Ge had 4 Pt at 2.58 Å and 6 Ti at 2.97 Å (of which 3 Ti are now 3.68 to 4.15 Å away and 3 Pt are now 2.78 to 4.06 Å away), and lies 1.5 Å off the site.", "At a charge of +2 it or the atoms near it can rearrange, but the best such structure that was found misses being stable by 0.05 eV where it comes nearest: it has 3 Pt at 2.22 to 2.24 Å and 3 Ti at 2.62 to 2.65 Å, where Ge had 4 Pt at 2.58 Å and 6 Ti at 2.97 Å (of which 3 Ti are now 3.46 to 3.50 Å away and 1 Pt is now 3.33 Å away), and lies 0.7 Å off the site.", "At a charge of −4 the defect can capture a hole from the valence-band top, which frees 1.21 eV. The atoms then move, by 1.8 amu^½ Å in mass-weighted distance, and give 0.09 eV to phonons, so the emission peaks at 1.12 eV. By the forces that set off that motion, the phonons' mean energy is 35 meV, and so the Huang–Rhys factor is 2.7. That makes the band 0.13 eV wide at half its height in the cold, and 0.18 eV at 300 K. The two states' parabolas cross 3.3 eV up, which is the classical barrier to capture without light. Any error in HSE06's gap passes into these energies. This capture is at the level (−3/−4), 1.21 eV above the valence-band top and 0.42 eV below the conduction-band bottom. That isn't among the levels above, since the state at a charge of −3 misses being stable by 0.02 eV where it comes nearest. In that state, with one unpaired electron and 58% of the atoms' spin on three Ti, it has 3 Ti at 2.05 to 2.60 Å and 2 Pt at 2.20 to 2.71 Å, where Ge had 4 Pt at 2.58 Å and 6 Ti at 2.97 Å (of which 3 Ti are now 3.67 to 4.03 Å away and 2 Pt are now 2.88 to 3.97 Å away), and lies 1.4 Å off the site. Stiff modes rule the phonons' mean energy, so the Huang–Rhys factor is a lower bound. In our tests in GaN, this method's emission peaks were 0.15 to 0.9 eV too low.", "These numbers aren't settled, and are only for information. With the Fermi level at the valence-band top, the formation energy came out at 4.49 eV at a charge of +2 and 6.26 eV at −1."]}, "run_times": {"this_property": ["Our DFT code, r²SCAN single point (3 atoms, 6×6×6 k-mesh): 4 s on 4 vCPUs (AMD EPYC).", "Our DFT code, HSE06 single point with band energies (3 atoms, 7×7×7 k-mesh, bands at 3 k-points): 24 s on 16 vCPUs (AMD EPYC).", "Our DFT code, r²SCAN single point with band energies (3 atoms, 7×7×7 k-mesh, bands at 4 k-points): 6 s on 4 vCPUs (AMD EPYC).", "Our DFT code, r²SCAN DFPT Γ-point phonons, permittivity and Born charges with their ground state (3 atoms, 7×7×7 k-mesh, further k-points of its own for the field's response): 13 s on 4 vCPUs (AMD EPYC).", "pydefect, finite-size charge corrections, 31 runs: 2 to 3 s each on 4 vCPUs (Intel Xeon), summing to 66 s.", "Its runs, timed or not, include those on the perfect crystal, and any on an element, but not those behind its hull of competing phases."]}}